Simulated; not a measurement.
{"property": "adsorption energy", "adsorbate": "SiMe4", "adsorbate_name": "tetramethylsilane", "adsorbate_formula": "C4H12Si", "surface": "bare amorphous InGaZnO₄", "series": ["Adsorption of trimethylsilyl compounds, Me3SiX, on bare amorphous InGaZnO₄, changing the group X", "Adsorption of the methylchlorosilanes on bare amorphous InGaZnO₄, changing the number of Cl", "Adsorption of the methylsilanes on bare amorphous InGaZnO₄, changing the number of methyl groups", "Adsorption of the compounds SiX4 on bare amorphous InGaZnO₄, changing the ligands"], "definition": "The energy of the slab with one adsorbate, less those of the relaxed clean slab and the free adsorbate, so that a negative one means binding. It has no zero-point, thermal or spin–orbit term.", "method": "Plane-wave PAW DFT, with a dipole correction and Gaussian smearing of 0.01 eV, extrapolated to none. r²SCAN+rVV10 relaxed the slabs at a cutoff of 570 eV with the Γ point. rev-vdW-DF2, RPBE-D3, HSE06-D3 and ωB97M-V are self-consistent single points on those structures, at 510 eV (570 for ωB97M-V). D3 is the dftd3 library's, with zero damping for RPBE and Becke–Johnson damping for HSE06. The free adsorbate is in a box, at Γ, relaxed from a conformer that the learned potential OrbMol chose. The DFT code's cutoffs are the middle of a smooth edge, and its single points have its search for lower electronic states. The slab's runs have no spin, and that with the adsorbate was tested for a magnetic state.", "slab": "The slab was cut from a glass that the learned potential PET-MAD-S 1.6 quenched from the melt, and that r²SCAN+rVV10 relaxed to zero stress. Its lower part is held, and carries three split water molecules. That potential placed the water, and annealed the slab, and r²SCAN+rVV10 then chose among several forms. Its cell has 51 O, 12 Zn, 12 In, 12 Ga and 6 H, and one adsorbate on one side, which is 0.86 per nm².", "search": "The learned potential PET-MAD with D3 and another learned potential proposed poses from 240 starts and 48 further moves. DFT took a few steps in 10 trials, and went on to relax 4. The search was for the whole molecule, and didn't look for its reactions, whose products may lie much lower. Starts were put in contact, so a barrier may lie between the gas and a structure here.", "known_errors": "Against 25 measured energies of small molecules on bare MgO, TiO₂ and ZnO, r²SCAN+rVV10 passed our check. It missed them by 0.12 eV on average (20% of their mean), always binding too strongly, and changes between like cases by 0.08 eV (23%). The other methods' errors in the energies were 9% in rev-vdW-DF2, 17% in RPBE-D3, 24% in HSE06-D3 and 19% in ωB97M-V. None of those adsorbates had Si, so this case counts as unchecked. In 76 adsorptions of molecules on silicon and, less often, its oxide and nitride, mostly weak ones, the mean differences from our values corrected to CCSD(T) were 8% (0.05 eV) for r²SCAN+rVV10, 10% for rev-vdW-DF2, 12% for ωB97M-V, 15% for RPBE-D3 and 17% for HSE06-D3. In 70 random cases, two searches that were at least as thorough as this one differed by over 0.05 eV in five (by up to 1.2 eV, or about 50%), and in a sixth only one of them found a minimum with the molecule whole. So a lower structure is missed in a few per cent or more. In 25 cases, 1.3 to 2 times the area moved the energy by 0.02 eV on average (1%), and 0.19 at most. In 27 cases on nine crystalline faces, a slab half as thick again moved it by 0.01 eV on average (1%) and 0.08 at most, but on rutile TiO₂(110) the thickness moved it by up to 0.3 eV (12%). ", "notes": ["This is one patch of 1.2 nm² of one glass, whose sites differ from each other and from other patches'."], "adsorption_energy_eV": {"r²SCAN+rVV10": -0.85, "rev-vdW-DF2": -0.62, "RPBE-D3": -0.8, "HSE06-D3": -0.88, "ωB97M-V": -0.82}, "agreement": "The 5 functionals agree on the sign. They span 0.26 eV, or 31% of r²SCAN+rVV10's value.", "log10_of_the_desorption_rate_per_s": {"about": "Only an estimate, which takes the binding energy for the barrier. Its prefactor of 1e16 per second is assumed, and could be off by two or three powers of ten. Each 0.1 eV of error in the energy is about another, and r²SCAN+rVV10 mostly binds too strongly, so the true rate is probably higher, and may lie outside the range. A reaction may come first.", "150 °C": {"r²SCAN+rVV10": 6, "range_over_the_functionals": [6, 9]}, "300 °C": {"r²SCAN+rVV10": 9, "range_over_the_functionals": [8, 11]}}, "in_r²SCAN+rVV10": {"geometry": {"about": "A bond here is a distance within 0.4 Å of the sum of two covalent radii, or 0.3 Å with H, and a partial one within about 0.7 Å.", "binding": "Its C is near enough to the surface's Zn for a long or partial bond.", "bonds_to_the_surface": {"adsorbate C (which had bonds to 3 H and 1 Si) to surface Zn (which had bonds to 3 O)": {"ang": [2.47], "bond_index_ICOBI": [0.07]}}, "height_of_its_lowest_C_over_the_outermost_O_ang": 0.52, "its_most_changed_bonds_free_and_adsorbed_ang": {"Si–C": [[1.873, 1.901], [1.873, 1.863], [1.872, 1.867], [1.873, 1.873]]}, "largest_move_in_the_slab_but_for_H_ang": {"Zn": 0.18}, "shortest_distance_to_its_periodic_images_ang": 5.98}, "parts_of_the_energy_eV": {"straining_the_slab": 0.09, "straining_the_adsorbate": 0.1, "between_its_periodic_images_without_the_slab": 0.0, "joining_the_two_in_those_shapes": -1.04}, "rVV10's_term_within_the_whole_eV": -0.34, "bader_charges_e": {"net_on_the_adsorbate's_atoms": 0.09, "at_its_closest_bonds_before_and_after": {"adsorbate C (which had bonds to 3 H and 1 Si)": [-0.72, -0.75], "surface Zn (which had bonds to 3 O)": [1.28, 1.29]}}, "dipole_of_the_free_adsorbate_debye": 0.0, "shift_of_the_vacuum_level_on_adsorption_eV": -0.81, "other_relaxed_structures": [{"binding": "1 of its C is bonded to 1 Zn of the surface.", "closest_bonds": ["adsorbate C (which had bonds to 3 H and 1 Si) to surface Zn (which had bonds to 3 O), 2.38 Å"], "energy_from_the_same_zero_eV": -0.81}], "structure": {"about": "In Å, from the slab's nearest atom, with z along the outward normal.", "cell_ang": [[10.829, 0.0, 0.0], [0.318, 10.751, 0.0], [0.0, 0.0, 32.0]], "adsorbate": ["Si 2.19 -0.41 3.66", "C 2.95 -2.11 3.48", "H 2.20 -2.90 3.49", "H 3.65 -2.31 4.30", "H 3.53 -2.19 2.55", "C 1.39 -0.19 5.33", "H 2.12 -0.30 6.13", "H 0.94 0.81 5.42", "H 0.60 -0.93 5.49", "C 3.46 0.92 3.31", "H 4.24 0.98 4.08", "H 2.98 1.90 3.23", "H 3.98 0.68 2.37", "C 0.87 -0.21 2.30", "H 0.24 -1.10 2.23", "H 1.51 -0.06 1.41", "H 0.28 0.69 2.47"], "nearest_atoms_of_the_slab": ["Zn 0.00 0.00 0.00", "O 2.27 3.74 1.78", "O 1.32 -1.29 -0.75", "O 3.99 -2.13 0.07", "Zn 2.29 -2.81 0.21", "Zn 3.35 -0.47 -0.61", "O 0.33 1.84 -0.24", "In 3.73 2.94 0.66", "O 3.12 1.37 -0.54", "O -1.90 -2.98 1.41", "O 1.09 -4.02 0.89", "O 5.69 3.21 0.85", "O -1.87 -0.23 -0.36", "Ga -2.31 -1.98 -0.07", "Ga -0.76 -4.06 0.50"]}}, "orbital_levels_from_the_vacuum_eV": {"about": "A thin slab's edges differ from a thick crystal's, and may be those of either face. An empty level within 1.2 eV of the vacuum is left out.", "r²SCAN+rVV10": {"clean_slab_over_the_whole_zone": {"highest_filled": -7.22, "lowest_empty": -5.28}, "free_adsorbate": {"highest_filled": -7.26}, "with_the_adsorbate_on_the_mesh": {"highest_filled": -6.53, "lowest_empty": -4.45, "shares_of_those_on_the_adsorbate": [0.01, 0.01]}}, "HSE06": {"clean_slab_over_the_whole_zone": {"highest_filled": -8.01, "lowest_empty": -4.99}, "free_adsorbate": {"highest_filled": -7.92}, "with_the_adsorbate_on_the_mesh": {"highest_filled": -7.35, "lowest_empty": -4.19, "shares_of_those_on_the_adsorbate": [0.01, 0.01]}}}, "runs_below": "They are those on the slab with its adsorbate, and any that ran out of memory. The references' had like inputs, and are left out with their warnings. The first steps were stopped after six on purpose, which the DFT code can call a failure.", "run_times": ["relaxations with a learned potential, and not DFT (110 atoms): 30 s on one shared H100.", "search for poses with the learned potential PET-MAD-S 1.6.0 and D3 (110 atoms): 685 s on 16 vCPUs (Intel Xeon).", "r²SCAN+rVV10 first steps from several poses in the DFT code, 3 runs (110 atoms): 354 to 473 s each on 8 vCPUs (AMD EPYC, Intel Xeon).", "r²SCAN+rVV10 relaxation, 4 runs (110 atoms): 99 to 283 s each on 8 vCPUs (AMD EPYC, Intel Xeon).", "r²SCAN+rVV10 single point, 3 runs (110 atoms): 114 to 205 s each on 8 vCPUs (AMD EPYC, Intel Xeon).", "rev-vdW-DF2 and RPBE single points (110 atoms): 69 s on 8 vCPUs (Intel Xeon).", "HSE06 single point (110 atoms): 352 s on 8 vCPUs (AMD EPYC).", "run in the DFT code that needed more memory: 1,041 s on 8 vCPUs (Intel Xeon).", "ωB97M-V single point (110 atoms): 440 s on 16 vCPUs (AMD EPYC)."]}